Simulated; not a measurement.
{"formula": "MnCr2S4", "space_group": "Fd-3m", "property": "sound speeds, the Debye temperature, and rough estimates of the thermal conductivity", "method": {"name": "Christoffel's equation for sound, starting from the crystal as relaxed in optB88-vdW", "program": "VASP 6.6.1", "run_in": "optB88-vdW", "by_quantity": ["Debye temperature, longitudinal speed of sound, transverse speed of sound: optB88-vdW, from the elastic constants"], "in_general": "The elastic constants, from strained cells in the ground state's own method, give the speeds and the Debye temperature. Cahill's model gives the conductivity of a glass, and Slack's formula a rough one for the crystal, with no scattering calculated and the anharmonicity guessed from Poisson's ratio. In our test on 51 measured crystals, with r²SCAN's elastic constants, Slack's was typically off by a factor of 2.6, either way. The ground state's own program gives the stresses. Our own scripts fit the elastic constants to them, and apply the published formulas."}, "values": {"longitudinal_sound_speed_of_a_polycrystal_in_km/s": 5.83, "shear_sound_speed_of_a_polycrystal_in_km/s": 3.04, "Debye_mean_of_the_sound_speeds_in_km/s": 3.38, "highest_sound_speed_in_any_direction_in_km/s": 6.05, "lowest_sound_speed_in_any_direction_in_km/s": 2.63, "acoustic_impedance_of_a_polycrystal_in_MRayl": 22.0, "Debye_temperature_from_the_elastic_constants_in_K": 384, "least_lattice_thermal_conductivity_at_300_K_by_Cahill's_model_in_W/(m_K)": 0.85, "lattice_thermal_conductivity_at_300_K_by_Slack's_formula_in_W/(m_K)": 3.1}, "structure": {"origin_choice": 2, "cell": {"a": 10.038}, "sites": [["Mn", "8a", 0.125, 0.125, 0.125], ["Cr", "16d", 0.5, 0.5, 0.5], ["S", "32e", 0.2608, 0.2608, 0.2608]], "relaxed_in": "optB88-vdW", "starting_structure": "a measured one from the Crystallography Open Database"}, "notes_on_the_results": {"notes": ["Sound, from the elastic constants by VASP's optB88-vdW: in a polycrystal 5.83 km/s lengthwise and 3.04 in shear, from a bulk modulus of 81.7 GPa, a shear modulus of 34.8 GPa and a density of 3.77 g/cm³. Its acoustic impedance is 22.0 MRayl.", "The three waves' speeds in km/s are 5.56, 3.34 and 3.34 along a. Over all directions they range from 2.63 to 6.05.", "Debye temperature: 384 K, from a mean speed of 3.38 km/s, which is over the single crystal's directions and weights the slowest waves most.", "Cahill's model gives 0.85 W/(m K) at 300 K for the conductivity that its lattice would have as a glass, which is roughly the least that it could have.", "Slack's formula gives 3.1 W/(m K) at 300 K, for 14 atoms in the primitive cell and a Grüneisen parameter of 1.86, which is only guessed from Poisson's ratio, 0.31. No scattering of phonons was calculated."]}, "run_times": {"this_calculation": ["The learned potential PET-OMat, finite-difference Hessian to precondition DFT's relaxation, 3 runs (14 atoms): 8 to 9 s each on 4 vCPUs (Intel Xeon), summing to 25 s.", "VASP, optB88-vdW relaxation in a fixed cell for the elastic constants, 3 runs (14 atoms, 8×8×8 k-mesh, spin-polarised): from 7.9 min (1 step) to 32 min (3 steps) on 16 vCPUs, summing to 66 min.", "Together these used 18 vCPU-hours."]}}